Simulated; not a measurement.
{"formula": "Sc2Ir2Ga3Al", "space_group": "Cm", "property": "electric field gradients and quadrupole couplings", "method": {"name": "r²SCAN", "program": "dft", "known_error": "These runs use's own PAW data, which differ from the ground state's."}, "notes": ["The gradients are for atoms at rest. Vzz is the tensor's principal value of largest size. A coupling is the size of eQVzz/h, for the isotope's tabulated quadrupole moment Q (Stone, IAEA, INDC(NDS)-0833, 2021). A site's number counts its element's sites in the structure's order.", "Spin–orbit coupling is left out, which can move the gradients at and beside Ir. In our tests it moved some heavy elements' by next to nothing, and Bi's in Bi₂Se₃ by over half."], "caution": "Some of these results are doubtful; see the notes after them.", "structure": {"cell": {"a": 9.597, "b": 4.161, "c": 6.749, "beta": 90.29}, "sites": [["Sc", "2a", 0, 0, 0], ["Sc", "2a", 0.1571, 0, 0.5054], ["Ir", "2a", 0.2819, 0, 0.0017], ["Ir", "2a", 0.8685, 0, 0.5055], ["Ga", "2a", 0.4422, 0, 0.7011], ["Ga", "2a", 0.4424, 0, 0.3021], ["Ga", "2a", 0.7094, 0, 0.8027], ["Al", "2a", 0.7217, 0, 0.1988]], "relaxed_in": "r²SCAN", "starting_structure": "a calculated one from the Open Quantum Materials Database"}, "values": {"sites": {"Sc1": {"Vzz_1e21_V_per_m2": -5.16, "asymmetry": 0.64, "isotope": "45Sc", "quadrupole_coupling_size_MHz": 27.4, "highest_NQR_line_MHz": 5.62}, "Sc2": {"Vzz_1e21_V_per_m2": -4.48, "asymmetry": 0.93, "isotope": "45Sc", "quadrupole_coupling_size_MHz": 23.8, "highest_NQR_line_MHz": 4.63}, "Ir1": {"Vzz_1e21_V_per_m2": 10.4, "asymmetry": 0.62, "Vzz_axis": "at 47° to its shortest bond (to Ga)", "isotope": "191Ir", "quadrupole_coupling_size_MHz": 205, "highest_NQR_line_MHz": 109}, "Ir2": {"Vzz_1e21_V_per_m2": 11.2, "asymmetry": 0.29, "Vzz_axis": "at 42° to its shortest bond (to Al)", "isotope": "191Ir", "quadrupole_coupling_size_MHz": 220, "highest_NQR_line_MHz": 112}, "Ga1": {"Vzz_1e21_V_per_m2": 5.09, "asymmetry": 0.3, "isotope": "69Ga", "quadrupole_coupling_size_MHz": 21.0, "highest_NQR_line_MHz": 10.7}, "Ga2": {"Vzz_1e21_V_per_m2": 4.13, "asymmetry": 0.09, "isotope": "69Ga", "quadrupole_coupling_size_MHz": 17.1, "highest_NQR_line_MHz": 8.54}, "Ga3": {"Vzz_1e21_V_per_m2": 5.59, "asymmetry": 0.17, "isotope": "69Ga", "quadrupole_coupling_size_MHz": 23.1, "highest_NQR_line_MHz": 11.6}, "Al": {"Vzz_1e21_V_per_m2": 2.33, "asymmetry": 0.2, "isotope": "27Al", "quadrupole_coupling_size_MHz": 8.26, "highest_NQR_line_MHz": 2.46}}}, "ground_state": {"method": "r²SCAN", "program": "dft", "energy_above_hull_meV_per_atom": 78, "magnetic_order": "none"}, "notes_on_the_results": {"notes": ["By Löwdin's projections in the DFT code, Ir1's d orbitals hold 8.17 electrons, and dxy + dx²−y² − (dxz + dyz)/2 − dz² is +0.01, with z along the axis of Vzz; Ir2's d orbitals hold 8.16 electrons, and dxy + dx²−y² − (dxz + dyz)/2 − dz² is +0.02, with z along the axis of Vzz. These counts move charge from anions to cations, so they compare only between sites with like neighbours, and to about 0.03 electron. A positive imbalance makes Vzz more positive, but uneven p orbitals, which aren't counted, often outweigh it.", "The gradient at Ir1 and Ir2 is less sure than the known error says.", "At Sc1, Sc2, Ga1, Ga2, Ga3 and Al, a coarser mesh of k-points may change the gradient by up to a quarter, or by 0.04 × 10²¹ V/m² where it is small.", "Where the asymmetry is near 1, Vzz's sign and axis say little."]}, "run_times": {"this_property": ["r²SCAN single point with electric field gradients (8 atoms, 2,916 k-points): 54 s on 16 vCPUs (Intel Xeon).", "r²SCAN single point with electric field gradients on a coarser k-mesh as a check (8 atoms, 1,350 k-points): 77 s on 4 vCPUs (Intel Xeon).", "r²SCAN single point (8 atoms, 768 k-points): 25 s on 16 vCPUs (AMD EPYC).", "Together these used 26 vCPU-minutes."]}}